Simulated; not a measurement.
{"formula": "AlP", "space_group": "F-43m", "property": "a calculation that gave no result", "of": {"calculation": "a search for hops in a learned potential", "settings": {"ion": "P", "by": "interstitial"}}, "method": {"name": "a search for hops in a learned potential, for the crystal as relaxed in r²SCAN", "program": "UPET 0.3.1, and the DFT code"}, "notes": ["The remaining notes are on the crystal's structure and ground state.", "The gap in r²SCAN is typically 20 to 30% too narrow, by our tests."], "structure": {"cell": {"a": 5.479}, "sites": [["Al", "4a", 0, 0, 0], ["P", "4c", 0.25, 0.25, 0.25]], "relaxed_in": "r²SCAN", "starting_structure": "a measured one from the Crystallography Open Database"}, "ground_state": {"method": "r²SCAN", "program": "dft", "energy_above_hull_meV_per_atom": 0, "magnetic_order": "none"}, "notes_on_the_results": {"notes": ["No barrier is given for interstitial P, since the search in the learned potential failed to reach the saddle of a hop that may decide the barrier, and a second search, in PET-OMat, gave no sound path either. So DFT had no sound path to calculate. The search ran in the learned potential PET-MAD, in a supercell of 54 atoms that repeats every 11.6 Å, with the crystal's lattice held. The interstitial and its saddles were then relaxed again in a cell of 324 atoms (20.1 Å), whose energies are given. The potential has no notion of charge. The interstitial can rest in several forms. Form A is a pair of P atoms 2.11 Å apart that share one P site. Form B, which is 0.01 eV higher, is at (0.20, 0.39, 0.61), with 1 Al at 2.21 Å and 2 P at 2.22 Å. Energies are counted from the interstitial's lowest form. The interstitial's lowest hops are one from form A to form B, in which 2 atoms move together, by 1.38 and 1.10 Å, with its saddle at 0.32 eV; one from form A to form A, of 1.53 Å along ⟨110⟩, at 0.33 eV. Of 9 candidate hops, 3 were followed to a saddle, and 1 of those proved to be several hops in a row. As the potential relaxes them, without DFT, the hops that it followed to a saddle cross the crystal in all three directions at 0.32 eV, which is at best an upper limit. That figure doesn't count as a value. Halfway along, and roughly relaxed by the potential in the smaller cell, one hop whose saddle wasn't reached lies at 0.29 eV. The search broke down there, so that is no result. Every barrier, place, length and energy here, but the perfect crystal's, comes from structures that the learned potential relaxed and DFT didn't. Fixed settings of the search for hops, unless a run says otherwise: BFGS relaxes the defect's forms to 0.015 eV/Å or for 150 steps, whichever comes first. A band starts with 5 to 9 images between its ends, and has springs of 1 eV/Å² and the improved tangent. FIRE moves it to 0.3 eV/Å or for 25 steps, and then, with its top image climbing and looser limits for the others, to 0.04 eV/Å or for 80 steps. A band that passes a resting place is split there. A top image that hasn't settled is then moved on its own, by BFGS. A hop is given up if its ends relax to other places, if over 0.12 eV/Å is left on its top image, or if an atom jumps over 2.2 Å between images. In a larger cell BFGS relaxes each form and saddle to 0.01 eV/Å or for 110 steps, with a saddle kept from moving along its band. Any band still running 120 minutes into the search is stopped, and so is any relaxation at 180 minutes. Within one search, any second potential only recalculates the energies, with no atom moved, and its figures aren't given here."]}, "run_times": {"this_calculation": ["The learned potential PET-MAD, relaxations and nudged elastic bands for an interstitial's hops (55 atoms, at least 3 paths, minima and saddles relaxed again with 325 atoms): 6.3 min on 16 vCPUs (AMD EPYC).", "The learned potential PET-OMat, relaxations and nudged elastic bands for an interstitial's hops (55 atoms, at least 3 paths, minima and saddles relaxed again with 325 atoms): 5.2 min on 16 vCPUs (Intel Xeon).", "Together these used 3.1 vCPU-hours."]}}